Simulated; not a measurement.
{"formula": "Cu2TiTe3", "space_group": "C2/m", "property": "point defect", "of": {"defect": "Co on Cu's site", "site": ["Cu", "4i", 0.0456, 0, 0.1521]}, "method": {"name": "r²SCAN supercell at one k-point, searched from several starting structures in PBEsol, corrected for its size, and set against HSE06's band edges", "program": "VASP 6.6.1, with our DFT code for the band edges and the permittivity, our DFT code for the search for higher spins, and pydefect 0.10.1 for the correction", "known_error": "Twenty-nine levels of Ti to Cu, nearly all in tetrahedral semiconductors, were 0.2 eV from measured ones on average, but both in gaps of over 3.5 eV were 0.8 too high; formation energies were 0.5 eV off for Schottky and Frenkel pairs, nearly all in halides, and a like calculation of neutral oxygen vacancies was 0.8 eV off; those tests had no host whose gap r²SCAN closes."}, "notes": ["Charges from +4 to −2 were calculated, in a supercell of 48 atoms whose images lie 10.8 Å apart. There, at one mean-value k-point, away from Γ, VASP relaxed 37 defect structures with PBEsol, and then, with r²SCAN, the best at each charge that the defect held. A relaxation stops, often at its first step in the second functional, once it is predicted to gain under 4 meV more in the first or 8 meV in the second, and that gain is counted. One that runs out of steps may have up to 50 meV left. The size correction (after Kumagai and Oba) uses a static permittivity of 14 to 35 by axis, from our DFT code's perturbation theory with r²SCAN. That functional gives this crystal next to no gap, so the permittivity is a rough one, from a coarse k-mesh that avoids the points of high symmetry. Of two sites it is on the one that is lowest at a charge of +2, by 0.22 eV in PBEsol. Its other charges were started only there, and on another site its levels may differ.", "Where Co has a partly filled d or f shell, its levels are less sure, since r²SCAN misplaces such a shell.", "Only the nearest neighbours are listed, so longer bonds may be left out.", "The remaining notes are on the crystal's structure and ground state.", "r²SCAN puts Cu's and Ag's filled d levels too high, so such a compound's gap is typically 0.6 to 1.1 eV too narrow, and can close."], "caution": "Some of these results are doubtful; see the notes after them.", "structure": {"cell": {"a": 19.987, "b": 4.003, "c": 7.179, "beta": 97.69}, "sites": [["Cu", "4i", 0.0456, 0, 0.1521], ["Cu", "4i", 0.2852, 0, 0.575], ["Ti", "4i", 0.3537, 0, 0.9393], ["Te", "4i", 0.0859, 0, 0.8317], ["Te", "4i", 0.2481, 0, 0.2117], ["Te", "4i", 0.4158, 0, 0.6369]], "relaxed_in": "r²SCAN", "starting_structure": "a measured one from the Crystallography Open Database"}, "values": {"host_band_gap_eV": 0.4, "stable_charges": [0], "transition_levels": [], "formation_energy_with_fermi_level_at_valence_band_top_eV": {"0": 0.13, "-1": 0.69, "-2": 1.39}, "formation_energy_with_fermi_level_in_mid_gap_eV": 0.13, "growth_for_these_energies": {"favours_the_defect": "most", "chemical_potentials_from_elements_at_0_K_eV": {"Co": 0.0, "Cu": -0.1}, "in_equilibrium_with": ["elemental Co", "solid TiTe₂ from the Materials Project", "solid CuCo₂Te₄ (structure by analogy)"]}, "unpaired_electrons": {"0": 2}}, "ground_state": {"method": "r²SCAN", "program": "our DFT code", "energy_above_hull_meV_per_atom": 0, "magnetic_order": "none"}, "notes_on_the_results": {"notes": ["Aligned by the mean electrostatic potential, HSE06's valence-band top lies 0.25 eV below r²SCAN's, and its conduction-band bottom 0.11 eV above r²SCAN's, whose gap is 0.04 eV with the supercell's settings. Since its bands meet or nearly do, r²SCAN's edges needn't be the same states as HSE06's, so whatever rests on them is rough. Spin–orbit coupling is left out, and may narrow that gap by up to a few tenths of an eV. Unless it is said below, a deep level stays put while those edges move, so its depth changes by that edge's shift.", "The defect is neutral at every Fermi level, with no level in the gap. No negative state was found to be stable in the gap (though the crossing (0/−1) lies only 0.17 eV inside the conduction band).", "At a charge of 0, with two unpaired electrons and 82% of the atoms' spin on one Co, it has 4 Te at 2.54 to 2.68 Å, 1 Cu at 2.63 Å and 2 Ti at 2.88 Å, where Cu had 4 Te at 2.54 to 2.65 Å, 1 Cu at 2.65 Å and 2 Ti at 2.97 Å.", "Where a closed shell's last filled and first empty orbitals lay close in energy and were at least partly localised, our DFT code relaxed it in r²SCAN both without spin and as a triplet. For the charge of −2, where they lay 0.20 eV apart, the triplet was then relaxed in VASP too, and there it lies 0.49 eV lower than the closed shell, and so takes its place. The same test on that triplet gave a quintet, which was then relaxed in VASP too, and there it puts an electron into the conduction band, and so isn't counted as a state of the defect; its total energy is 0.02 eV higher than the triplet's. With the true, wider gap the defect might hold such a quintet, so the spin at −2 is unsure in r²SCAN. No state with opposed spins and no net moment was sought.", "The remaining notes are on the crystal's structure and ground state.", "Spin–orbit coupling takes the ground state's density of states at the Fermi level from 0.03 to 0.06 per eV per atom."]}, "run_times": {"this_property": ["Our DFT code, r²SCAN single point (12 atoms, 36 k-points): 7 s on 4 vCPUs (Intel Xeon 6975P-C).", "Our DFT code, HSE06 single point with band energies, 4 runs (12 atoms, 64 k-points): from 3.5 min (bands at 11 k-points) to 7.4 min (bands at 9 k-points) on 16 vCPUs, summing to 22 min.", "Our DFT code, HSE06 single point (12 atoms, 64 k-points): 2.6 min on 16 vCPUs (AMD EPYC).", "Our DFT code, r²SCAN single point with band energies (12 atoms, 80 k-points, bands at 4 k-points): 19 s on 4 vCPUs (AMD EPYC).", "Our DFT code, r²SCAN DFPT permittivity and Born charges with their ground state (12 atoms, 36 k-points): 3.2 min on 16 vCPUs (AMD EPYC).", "Our DFT code, r²SCAN DFPT Γ-point phonons with their ground state (12 atoms, 36 k-points): 15 min on 16 vCPUs (AMD EPYC).", "pydefect, finite-size charge corrections, 43 runs: 2 to 3 s each on 4 vCPUs (AMD EPYC), summing to 2.0 min.", "Our DFT code, r²SCAN relaxation of a supercell's atoms, to compare its spins, 4 runs (48 atoms, 1 k-point): from 3.4 min (2 steps) to 9.9 min (spin-polarised, 4 steps) on 4 vCPUs (Intel Xeon), summing to 25 min.", "Its runs, timed or not, include those on the perfect crystal, and any on an element, but not those behind its hull of competing phases."]}}